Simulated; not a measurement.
{"formula": "KSi2P3", "space_group": "C2/c", "property": "point defect", "of": {"defect": "Ba on K's site", "site": ["K", "8f", 0.1703, 0.4371, 0.432]}, "method": {"name": "HSE06 supercell at one k-point, with the atoms held where r²SCAN left them after a search in PBEsol, and corrected for its size", "program": "VASP 6.6.1, with our DFT code for the band gap and the permittivities, and pydefect 0.10.1 for the correction", "known_error": "Twenty donors' levels were 0.13 eV from measured ones on average, but the eight deeper than 0.1 eV were 0.3 off and the worst 1.2."}, "notes": ["Charges from +1 to −1 were calculated, in a supercell of 96 atoms whose images lie 10.2 Å apart. There, at one mean-value k-point, away from Γ, VASP relaxed eleven defect structures with PBEsol, and then, with r²SCAN, the best at each charge that the defect held. A relaxation stops, often at its first step in the second functional, once it is predicted to gain under 4 meV more in the first or 8 meV in the second, and that gain is counted. One that runs out of steps may have up to 50 meV left. The size correction (after Kumagai and Oba) uses a static permittivity of 8.9 to 11.3 by axis. Of two sites it is on the one that is lowest at a charge of +1, by 0.06 eV in PBEsol. Its other charges were started only there, and on another site its levels may differ.", "Only the nearest neighbours are listed, so longer bonds may be left out.", "A shallow level's depth isn't the hybrid's own, since the model takes its mass and permittivity from the study in r²SCAN.", "The remaining notes are on the crystal's structure and ground state.", "The gap in r²SCAN is typically 20 to 30% too narrow, by our tests."], "caution": "Some of these results are doubtful; see the notes after them.", "structure": {"cell": {"a": 10.17, "b": 10.169, "c": 21.15, "beta": 96.91}, "sites": [["K", "8f", 0.0791, 0.1877, 0.0678], ["K", "8f", 0.1703, 0.4371, 0.432], ["Si", "4e", 0, 0.0605, 0.25], ["Si", "4e", 0, 0.5643, 0.25], ["Si", "8f", 0.0311, 0.1876, 0.874], ["Si", "8f", 0.2191, 0.4376, 0.6265], ["Si", "8f", 0.2481, 0.1876, 0.75], ["P", "8f", 0.0786, 0.3129, 0.5637], ["P", "8f", 0.1019, 0.4306, 0.185], ["P", "8f", 0.1155, 0.0554, 0.6838], ["P", "8f", 0.1345, 0.1942, 0.3151], ["P", "8f", 0.1487, 0.3197, 0.8162], ["P", "8f", 0.1719, 0.0624, 0.9364]], "relaxed_in": "r²SCAN", "starting_structure": "a measured one from the Crystallography Open Database"}, "values": {"host_band_gap_eV": 1.68, "stable_charges": [1, 0], "further_charges_may_be_stable": true, "transition_levels": [{"charges": "+1/0", "above_valence_band_eV": 1.64, "below_conduction_band_eV": 0.04, "kind": "shallow donor"}]}, "ground_state": {"method": "r²SCAN", "program": "our DFT code", "energy_above_hull_meV_per_atom": 0, "magnetic_order": "none"}, "notes_on_the_results": {"notes": ["VASP then ran HSE06 on two of the defect's structures and on the perfect cell, with the atoms held. Those are the states that were stable in r²SCAN or might become so, and the hybrid hasn't tested any other charge. The valence-band top is the perfect cell's highest level, moved by r²SCAN's step from its k-point to the true top, and the gap of 1.7 eV is HSE06's by our DFT code.", "As the Fermi level rises through the gap, the defect's charge goes from +1 to 0. (+1/0) is shallow: no deeper state of its electron was found, and a hydrogen-like model with a calculated band mass of 0.34 free-electron masses binds it by roughly 0.043 eV. No negative state was found to be stable in the gap.", "Counting from the valence-band top, the study from r²SCAN's energies, in the same gap, has (+1/0) shallow, about 0.043 eV from the conduction-band bottom by a hydrogen-like model.", "At a charge of +1, it has 8 P at 3.28 to 3.52 Å and 2 K at 3.73 Å, where K had 8 P at 3.29 to 3.60 Å and 2 K at 3.60 Å.", "At a charge of −1 the extra electrons spread widely from each of the search's usual starting structures that settled in PBEsol, whose conduction band lies too low. So four distorted starting structures were relaxed again at a k-point where that band lies 0.69 eV higher. None gave a settled structure with those electrons localised in the gap. A DX centre isn't ruled out."]}, "run_times": {"this_property": ["Our DFT code, r²SCAN single point (48 atoms, 15 k-points): 9 s on 16 vCPUs (AMD EPYC).", "Our DFT code, HSE06 single point with band energies (48 atoms, 9 k-points, bands at 1 k-point): 3.2 min on 32 vCPUs (Intel Xeon).", "Our DFT code, r²SCAN single point with band energies (48 atoms, 18 k-points, bands at 4 k-points): 28 s on 4 vCPUs (Intel Xeon 6975P-C).", "Our DFT code, r²SCAN DFPT Γ-point phonons, permittivity and Born charges with their ground state (48 atoms, 24 k-points, further k-points of its own for the field's response): 5.1 min on 16 vCPUs (AMD EPYC).", "pydefect, finite-size charge corrections, 11 runs: 2 s each on 4 vCPUs, summing to 22 s.", "Its runs, timed or not, include those on the perfect crystal, and the semilocal search for the defect's structures."]}}